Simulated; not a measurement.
{"formula": "YVO3", "space_group": "C2/c", "property": "band gap and magnetic moments under pressure", "method": {"name": "r²SCAN+U (U = 1 eV on V), from cells of slightly less and more volume with the shape and atoms relaxed, at 0 K", "program": "dft", "known_error": "In our tests of r²SCAN on nine mostly stiff crystals without moments, the gap's dE/d ln V was on average 1.0 eV from the measured one and its dE/dP 7 meV per GPa, though a soft crystal's error per GPa can be many times that, and those tests say nothing of a magnet's slopes."}, "notes": ["The remaining notes are on the crystal's structure and ground state.", "In our tests on oxides, the gap in r²SCAN with a U missed measured ones by 0.5 eV on average, and was about as often too wide as too narrow.", "r²SCAN+U can choose the wrong magnetic order, or give one to a crystal that really has none."], "caution": "Some of these results are doubtful; see the notes after them.", "values": {"gap_slope_with_pressure_meV_per_GPa": -4.8, "gap_slope_with_log_volume_eV": 0.86, "least_direct_gap_slope_with_log_volume_eV": 0.86, "log_moment_slope_with_log_volume": 0.27, "hydrostatic_bulk_modulus_GPa": 180}, "structure": {"cell": {"a": 9.627, "b": 5.501, "c": 9.219, "beta": 110.49}, "sites": [["Y", "8f", 0.1418, 0.1905, 0.6338], ["V", "4c", 0.25, 0.25, 0], ["V", "4e", 0, 0.2814, 0.25], ["O", "8f", 0.0667, 0.2266, 0.0702], ["O", "8f", 0.1484, 0.4596, 0.8252], ["O", "8f", 0.1706, 0.0411, 0.3653]], "relaxed_in": "r²SCAN+U (U = 1 eV on V)", "starting_structure": "a calculated one from the Alexandria database"}, "ground_state": {"method": "r²SCAN+U", "program": "dft", "energy_above_hull_meV_per_atom": 50, "band_gap_eV": 1.28, "magnetic_order": "antiferromagnetic"}, "notes_on_the_results": {"notes": ["With 2% less and more volume (steps of 0.02 in ln V), and the shape and atoms relaxed, in the same magnetic order, the pressure changes by +3.75 and −3.45 GPa, which is a bulk modulus of 180 GPa. Each 1% of volume changes a by 0.40%, b by 0.32% and c by 0.37%, and the angles too.", "The r²SCAN+U gap changes by −13 meV when squeezed and by +21 meV when stretched, so dE/d ln V is 0.86 eV and dE/dP is −4.8 meV per GPa. The two sides differ, so that slope is rough.", "The gap stays direct, so the least direct gap has nearly the same slope.", "The integral of the spin density's size, which is 0.41 μB per atom, changes by −0.55% when squeezed and by +0.52% when stretched, so d ln m/d ln V is 0.27.", "A slope of under 1 eV in the volume is within the method's error, so even its sign is unsure.", "The remaining notes are on the crystal's structure and ground state.", "The crystal lies 50 meV per atom above another structure of this formula, a measured one (COD 1531189) in space group Pnma.", "In its magnetic order, a distortion strains the crystal by up to 0.2%, which is averaged out in the structure that is given."]}, "run_times": {"this_property": ["r²SCAN+U relaxation in a fixed cell, 11 runs (40 atoms, 84 k-points, spin-polarised): from 87 s (1 step) to 3.8 min (5 steps) on 16 vCPUs (AMD EPYC), summing to 30 min.", "r²SCAN+U single point with band energies, 3 runs (40 atoms, 84 k-points, bands at 49 k-points, spin-polarised): 66 s to 1.7 min each on 16 vCPUs (AMD EPYC), summing to 4.2 min.", "Together these used 9.2 vCPU-hours."]}}